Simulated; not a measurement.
{"formula": "Cs3B3Se10", "space_group": "P-1", "property": "orbital make-up of the electronic states", "method": {"name": "r²SCAN+rVV10, with Löwdin's projections of the states", "program": "our DFT code", "known_error": "In our tests on 61 crystals, our DFT code and VASP agreed within 0.05 eV on a centre and 1 point on a share nine times in ten, but another choice of orbitals often changes a share by 10 to 60% of itself, and typically moves a centre by 0.1 eV, or by 0.3 for an early metal's d and 0.7 for a metal's p."}, "notes": ["Our DFT code projects the states on free atoms' orbitals, made orthogonal by Löwdin's method, and our own script averages over energy, so counts and shares are approximate.", "A shell's centre is the mean energy of the middle 80% of its filled states, over all its element's atoms, and its marks are the means around their 10% and 90% points. Its count includes its share of the bonds, so a formally empty shell has one too.", "Energies are from the valence-band top, and states are counted down to −17 eV. A shell may have gaps between its marks, so its centre is a mean and needn't be a level. Weight in a distant band can pull a mark far out, and the centre too.", "The shares of the highest filled and the lowest empty state are means over any states that are degenerate with them. Those within 0.3 eV can differ, since a flatter band nearby can outweigh that state.", "The rest of the states lies in shells that aren't named, such as most elements' outer s, or in no orbital, as between the atoms. Most metals' empty p shells aren't projected on, so their neighbours' counts and shares take in part of that weight.", "The empty d shell of Cs isn't projected on, so the other atoms' shares take in part of that weight.", "These states are calculated without spin–orbit coupling, which would split Cs 5p and Se 4p.", "The remaining notes are on the crystal's structure and ground state.", "The gap in r²SCAN+rVV10 is typically 20 to 30% too narrow, by our tests."], "values": {"filled_shells": {"Cs 5p": {"electrons_per_atom": 6.0, "centre_eV": -8.17, "lower_mark_eV": -8.3, "upper_mark_eV": -7.9}, "B 2p": {"electrons_per_atom": 2.4, "centre_eV": null, "lower_mark_eV": null, "upper_mark_eV": -2.0}, "Se 4p": {"electrons_per_atom": 4.3, "centre_eV": -2.65, "lower_mark_eV": -6.4, "upper_mark_eV": -0.5}}, "shares_within_0.3_eV_of_the_valence_band_top_percent": {"Se 4p": 95, "B 2p": 2, "the rest": 4}, "shares_within_0.3_eV_of_the_conduction_band_bottom_percent": {"Se 4p": 77, "B 2p": 4, "the rest": 19}, "shares_of_the_highest_filled_state_percent": {"Se 4p": 96, "B 2p": 1, "the rest": 3}, "shares_of_the_lowest_empty_state_percent": {"Se 4p": 71, "B 2p": 5, "the rest": 24}}, "structure": {"cell": {"a": 7.555, "b": 8.414, "c": 15.124, "alpha": 75.14, "beta": 84.75, "gamma": 79.28}, "sites": [["Cs", "2i", 0.0442, 0.3401, 0.2167], ["Cs", "2i", 0.249, 0.8307, 0.1435], ["Cs", "2i", 0.3354, 0.8207, 0.515], ["B", "2i", 0.0945, 0.3051, 0.5911], ["B", "2i", 0.2677, 0.0455, 0.7646], ["B", "2i", 0.3886, 0.6973, 0.9071], ["Se", "2i", 0.0712, 0.0705, 0.67], ["Se", "2i", 0.1442, 0.2838, 0.4589], ["Se", "2i", 0.1539, 0.5686, 0.3796], ["Se", "2i", 0.202, 0.915, 0.894], ["Se", "2i", 0.2298, 0.535, 0.983], ["Se", "2i", 0.2846, 0.2745, 0.7817], ["Se", "2i", 0.3088, 0.3932, 0.6229], ["Se", "2i", 0.407, 0.2638, 0.0257], ["Se", "2i", 0.4613, 0.658, 0.7787], ["Se", "2i", 0.4856, 0.0649, 0.2817]], "relaxed_in": "r²SCAN+rVV10", "starting_structure": "a measured one from the Crystallography Open Database"}, "ground_state": {"method": "r²SCAN+rVV10", "program": "our DFT code", "energy_above_hull_meV_per_atom": 0, "magnetic_order": "none"}, "notes_on_the_results": {"notes": ["Part of B 2p lies far down, among the s bands, which pull its lower mark down to −13.6 eV, and can pull its centre too, which comes out at −5.93 eV, so neither is given as a value.", "The highest energy at which Cs 5p holds most of the states is −7.95 eV, and the next band begins 0.50 eV above that."]}, "run_times": {"this_property": ["Our DFT code, r²SCAN+rVV10 single point with density of states (32 atoms, 36 k-points, 224-point k-mesh for the density of states): 5.2 min on 16 vCPUs (Intel Xeon)."]}}